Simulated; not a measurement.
{"formula": "Y(SeO3)F", "space_group": "P2_1/m", "property": "elastic stiffness", "method": {"name": "r²SCAN, from the stresses under strains of about 1% with the atoms relaxed, at 0 K", "program": "dft", "known_error": "In our tests of r²SCAN on semiconductors and insulators without moments, the bulk modulus was typically 6% from the measured one (167 crystals), and the shear modulus 4%, mostly too high (57)."}, "notes": ["The constants are the independent ones, in Voigt's notation, with x along a and y in the plane of a and b.", "The remaining notes are on the crystal's structure and ground state.", "A real form can lie above another if it is made at high pressure or temperature. DFT can also misrank two forms, as r²SCAN puts rutile above anatase, and hcp Co above bcc.", "The gap in r²SCAN is typically 20 to 30% too narrow, by our tests."], "caution": "The crystal's structure or ground state is in some doubt; see the notes after the results.", "values": {"bulk_modulus_GPa": null, "shear_modulus_GPa": null, "young_modulus_GPa": null, "poisson_ratio": null, "elastically_stable": false, "elastic_constants_GPa": {"C11": 167, "C12": 14.0, "C13": 24.5, "C22": 180, "C23": 34.6, "C33": 137, "C44": 15.9, "C55": 10.8, "C66": 5.7, "C15": 1.7, "C25": -6.9, "C35": -24.7, "C46": -13.3}, "density_g_per_cm3": 3.88}, "structure": {"cell": {"a": 4.387, "b": 7.013, "c": 6.562, "beta": 95.62}, "sites": [["Y", "2e", 0.0397, 0.25, 0.1326], ["Se", "2e", 0.8175, 0.25, 0.6486], ["O", "2e", 0.0777, 0.25, 0.4796], ["O", "4f", 0.0564, 0.574, 0.1806], ["F", "2e", 0.5392, 0.25, 0.1412]], "relaxed_in": "r²SCAN", "starting_structure": "a calculated one from the Materials Project"}, "ground_state": {"method": "r²SCAN", "program": "dft", "energy_above_hull_meV_per_atom": 11, "magnetic_order": "none"}, "notes_on_the_results": {"notes": ["The crystal is mechanically unstable, and has no moduli: a strain in the proportions ε₄ = 0.7, ε₆ = 1 lowers its energy.", "The remaining notes are on the crystal's structure and ground state.", "Another structure of this formula, one from the Materials Project in space group P2_1/c, lies 7 meV per atom below the crystal."]}, "run_times": {"this_property": ["r²SCAN relaxation in a fixed cell for the elastic constants, 9 runs (12 atoms, 90 k-points): from 10 s (6 steps) to 17 s (8 steps) on 16 vCPUs (AMD EPYC), summing to 2.0 min."]}}